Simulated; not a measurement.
{"step": "CHCHCCHCHC* → CCHCHCCHC* + H*", "face": "Ru(10-11)", "about": "Part of a network of reactions for the thermal atomic layer deposition of Ru on itself. The slab was cut from the crystal at rev-vdW-DF2's lattice (a = 2.711, c = 4.276 Å), and is 6.5 Å thick, with its lowest 50% of atoms held. In rev-vdW-DF2 its surface energy is 10% above that of the lowest face that was tried, (0001). In rev-vdW-DF2's tests of this slab with Cl, CO and an adatom, a finer k-mesh than the energies' moved an energy of adsorption by up to 0.02 eV (1.0%), a wider cell (where the site was the same) by 0.008 eV (0.4%), and more held layers by 0.09 eV (4.8%), where the percentages are of those energies' mean size.", "method": "Plane-wave PAW DFT in our DFT code. rev-vdW-DF2 made the structures and vibrations, from starts that learned potentials proposed, and r²SCAN+rVV10, optB88-vdW and RPBE are single points on those structures. optB88-vdW is close kin to rev-vdW-DF2, so their agreement shows little, and RPBE has no dispersion, so it binds large fragments too weakly. A star marks what is adsorbed. Each fragment is alone in its cell on a clean face, where a film that grows is crowded and rough. Energies are electronic, with no zero-point energy unless they say so. The slab is Ru56, with its lowest 28 atoms held, in a cell of 0.93 nm² by 22.5 Å, with a dipole correction. Its k-mesh is 2×2 shifted for structures and 3×3 for energies, which are extrapolated from a Gaussian smearing of 0.2 eV. Each energy had a search for lower electronic states. rev-vdW-DF2's also tested for a magnet, and the other methods have spin only where it found one. Wavenumbers are with the slab held still, so by the reduced mass the stretch of a bond to one of its atoms is too low, by up to about half where that atom is much the lighter. Reactants and products are each at their lowest found, and apart, from runs that aren't among those timed here. Atoms count as bonded within 1.22 times the sum of their covalent radii plus 0.1 Å, and hollows of different stacking aren't told apart.", "search": "The learned potential PET-MAD began 18 scans and 40 guesses with the bonds half made, and refined the lowest, which it also tried at 24 other places. Another learned potential climbed from 32 copies of the lowest tops. DFT tried 3 of the lowest paths, and a lower one may exist. Moves between sites and conformers are taken to be faster than the step. One calculator jumped between all these structures, which is the likely cause of any warning on its trajectory's energy.", "known_errors": ["Against 15 barriers of small molecules on Ru, Rh, Ir and NiAl, derived from measurements (three are those of functionals that match molecular beams, one of them RPBE), the mean absolute error was 0.41 eV (46% of the mean size) in rev-vdW-DF2, 0.50 (55%) in r²SCAN+rVV10, 0.35 (39%) in optB88-vdW and 0.16 (18%) in RPBE. On average rev-vdW-DF2 put the 7 from the gas 0.56 eV (77%) too low, the 5 splittings on the surface 0.29 eV (31%) too low and the 3 recombinations 0.28 eV (22%) too high. In rev-vdW-DF2, 29 differences between them of over 0.2 eV (0.87 on average) were 58% off, and 86% had the right sign. So rev-vdW-DF2 missed our pass mark (0.2 eV and 25%, with differences under 50% off and 85% right in sign). RPBE met it. Trends between faces are barely tested. No measured case had a halogen, a precursor or a large ligand, or was on Mo or a silicide.", "A random 162 steps were searched again on PET-MAD alone, about three times as hard and from another seed. In rev-vdW-DF2 its top was over 0.1 eV lower (about 14% of a typical barrier) in 24, and that much higher in 11. Only 10 of the lower ones were converged saddles that lead to the products, and those were at most 0.5 eV lower.", "As a test of the program alone, VASP made r²SCAN+rVV10 single points on the same structures for 1099 steps of smaller fragments without spin. Its barriers differed from our DFT code's by a mean 0.004 eV (0.6% of their mean size), and by at most 0.03."], "outcome": "The top is a saddle that was converged on DFT's forces, with a negative curvature along its mode. DFT relaxations from its two sides gave the structures before and after it. Those could stop at 0.05 eV/Å, so either may be a shelf and no true minimum.", "top_above_the_reactants_eV": {"rev-vdW-DF2": 0.45, "r²SCAN+rVV10": 0.44, "optB88-vdW": 0.5, "RPBE": 0.48, "range": "0.06 eV, 13% of their mean size (0.06 eV without RPBE)"}, "reaction_energy_eV": {"rev-vdW-DF2": -0.52, "r²SCAN+rVV10": -0.61, "optB88-vdW": -0.46, "RPBE": -0.49, "range": "0.15 eV, 29% of their mean size (0.15 eV without RPBE)", "signs": "agree"}, "rates": {"about": "By transition-state theory, at kT/h over the highest in free energy of the top and the two sides, with no tunnelling, diffusion or count of equivalent paths. Where two fragments meet, a constant is per site, and is to be multiplied by both coverages. The adsorbate's atoms vibrate harmonically on a rigid slab, with imaginary modes and those under 50 cm⁻¹ raised to that, which understates the entropy of what is loosely bound.", "°C": [200, 300, 400], "forward": {"rev-vdW-DF2_zero_point_change_to_the_top_eV": -0.13, "rev-vdW-DF2_prefactor_over_the_top_at_300_°C_per_s": "1.1e+13", "log10_rate_constant_per_s": {"rev-vdW-DF2": [9.6, 10.3, 10.7], "r²SCAN+rVV10": [9.7, 10.3, 10.8], "optB88-vdW": [9.0, 9.8, 10.3], "RPBE": [9.3, 10.0, 10.5], "range": [0.7, 0.5, 0.5], "range_without_RPBE": [0.7, 0.5, 0.5]}}, "backward": {"rev-vdW-DF2_zero_point_change_to_the_top_eV": -0.04, "rev-vdW-DF2_prefactor_over_the_top_at_300_°C_per_s": "1.2e+13", "log10_rate_constant_per_s": {"rev-vdW-DF2": [3.1, 4.9, 6.2], "r²SCAN+rVV10": [2.3, 4.2, 5.6], "optB88-vdW": [3.2, 5.0, 6.2], "RPBE": [3.1, 4.9, 6.2], "range": [0.9, 0.8, 0.6], "range_without_RPBE": [0.9, 0.8, 0.6]}}}, "in_rev-vdW-DF2": {"apart": {"CHCHCCHCHC*": "C to 4 Ru; C to 1 Ru (×3); C to 3 Ru (×2)", "CCHCHCCHC*": "C to 4 Ru (×2); C to 1 Ru (×3); C to 2 Ru", "H*": "H to 3 Ru"}, "along_the_path": {"before": {"eV_against_the_top_on_the_structures_mesh": -0.24, "parting_C9–H10_Å": 1.15, "bonded": "C to 4 Ru; C to 1 Ru (×3); C to 2 Ru; C to 3 Ru"}, "top": {"eV_against_the_top_on_the_structures_mesh": 0.0, "parting_C9–H10_Å": 1.54, "bonded": "C to 4 Ru (×2); C to 1 Ru (×3); C to 2 Ru; H to 2 Ru"}, "after": {"eV_against_the_top_on_the_structures_mesh": -0.92, "parting_C9–H10_Å": 3.46, "bonded": "C to 4 Ru (×2); C to 1 Ru (×3); C to 2 Ru; H to 3 Ru"}}, "at_the_top": {"bonds_to_the_slab_Å": {"C1–Ru(s)": [2.05, 2.1, 2.22, 2.26], "C2–Ru(s)": [2.25], "C4–Ru(s)": [2.3], "C6–Ru(s)": [2.1, 2.23], "C7–Ru(s)": [2.23], "C9–Ru(s)": [2.03, 2.19, 2.2, 2.42], "H10–Ru(s)": [1.81, 1.96]}, "own_bonds_Å": {"C1–C2": 1.44, "C2–C4": 1.42, "C4–C6": 1.46, "C6–C7": 1.44, "C7–C9": 1.44}, "bader_charge_e": -1.42, "bader_charges_e": {"C1": -0.54, "C2": -0.07, "C4": -0.09, "C6": -0.25, "C7": -0.06, "C9": -0.49}, "work_function_eV": {"clean": 5.2, "with_it": 4.56}, "d_band_centre_of_the_bonded_atoms_when_clean_eV": -1.38, "largest_move_of_a_slab_atom_Å": 0.16, "wavenumbers_cm-1": "865i 199 228 255 282 330 380 407 424 444 486 530 548 653 727 797 837 868 1020 1090 1135 1144 1163 1294 1328 1338 1364 2983 3041 3067", "structure_Å": "C1 0.00 0.00 0.92; C2 -0.43 -0.80 2.03; H3 0.23 -1.44 2.61; C4 -1.84 -0.76 2.25; H5 -2.31 -1.39 3.01; C6 -2.57 0.33 1.61; C7 -3.97 0.52 1.86; H8 -4.48 -0.08 2.63; C9 -4.70 1.38 0.97; H10 -6.19 1.28 1.34; Ru(s) 1.24 -1.46 -0.27; Ru(s) 1.18 1.22 -0.22; Ru(s) -1.45 1.28 0.11; Ru(s) -1.40 -1.54 0.13; Ru(s) -3.69 -0.14 -0.26; Ru(s) -3.70 2.65 -0.26; Ru(s) -6.31 -0.16 0.02; Ru(s) -6.31 2.59 0.09"}}, "run_times": ["a search for a fragment's poses with the learned potential PET-MAD (66 atoms): 959 s on 16 vCPUs (Intel Xeon).", "a search for a step's saddles with the learned potential PET-MAD (66 atoms): 250 s on 16 vCPUs (AMD EPYC).", "rev-vdW-DF2 search for a saddle and its ends in our DFT code, with the learned potential PET-MAD choosing the steps (66 atoms): 1,091 s on 16 vCPUs (AMD EPYC).", "rev-vdW-DF2 relaxation of a slab in our DFT code (56 atoms): 27 s on 16 vCPUs (AMD EPYC).", "rev-vdW-DF2 single point on a slab in our DFT code, with a search for lower electronic states, 3 runs (56 to 66 atoms): 19 to 218 s each on 16 vCPUs (AMD EPYC).", "r²SCAN+rVV10 single point on a slab in our DFT code, with a search for lower electronic states, 2 runs (56 to 66 atoms): 94 to 134 s each on 16 vCPUs (AMD EPYC).", "optB88-vdW single point on a slab in our DFT code, with a search for lower electronic states, 2 runs (56 to 66 atoms): 45 to 62 s each on 16 vCPUs (AMD EPYC).", "RPBE single point on a slab in our DFT code, with a search for lower electronic states, 2 runs (56 to 66 atoms): 41 to 65 s each on 16 vCPUs (Intel Xeon).", "searches for saddles and their ends with a learned potential, and not DFT (66 atoms): 17 s on one shared H100.", "rev-vdW-DF2 force constants of an adsorbate by finite differences in our DFT code, 2 runs (66 atoms): 340 to 555 s each on 16 vCPUs (AMD EPYC)."]}